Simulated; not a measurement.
{"formula": "AgGeSiP3", "space_group": "Cm", "property": "point defect", "of": {"defect": "Al on Ge's site"}, "method": {"name": "r²SCAN supercell at one k-point, searched from several starting structures in PBEsol, corrected for its size, and set against HSE06's band edges", "program": "VASP 6.6.1, with our DFT code for the band edges and the permittivity, and pydefect 0.10.1 for the correction", "known_error": "Twenty-four acceptors' levels were 0.26 eV from measured ones on average, and mostly too deep; formation energies were 0.5 eV off for Schottky and Frenkel pairs, nearly all in halides, and a like calculation of neutral oxygen vacancies was 0.8 eV off; those tests had no host whose gap r²SCAN closes."}, "notes": ["Charges from +1 to −1 were calculated, in a supercell of 54 atoms whose images lie 11.3 Å apart. There, at one mean-value k-point, away from Γ, VASP relaxed eight defect structures with PBEsol, and then, with r²SCAN, the best at each charge that the defect held. A relaxation stops, often at its first step in the second functional, once it is predicted to gain under 4 meV more in the first or 8 meV in the second, and that gain is counted. One that runs out of steps may have up to 50 meV left. The size correction (after Kumagai and Oba) uses a static permittivity of 12.0 to 12.7 by axis, from our DFT code's perturbation theory with r²SCAN. That functional gives this crystal next to no gap, so the permittivity is a rough one, from a coarse k-mesh that avoids the points of high symmetry, and with the response to a field in HSE06."], "caution": "Some of these results are doubtful; see the notes after them.", "values": {"host_band_gap_eV": 0.31, "stable_charges": [0, -1], "transition_levels": [{"charges": "0/-1", "above_valence_band_eV": 0.04, "below_conduction_band_eV": 0.27, "kind": "shallow acceptor"}], "formation_energy_with_fermi_level_at_valence_band_top_eV": {"0": -0.16, "-1": -0.11}, "formation_energy_with_fermi_level_in_mid_gap_eV": -0.27, "growth_for_these_energies": {"favours_the_defect": "most", "chemical_potentials_from_elements_at_0_K_eV": {"Al": -1.43, "Ge": -0.04}, "in_equilibrium_with": ["the phases into which the crystal would decompose, in its place", "solid SiP₂ from the Materials Project", "solid Ag₃Ge₅P₆ from the Materials Project", "solid Ag₃GeP₇ (structure by analogy)", "solid AgSi₂P₃ from our own calculations", "solid AlP from the Materials Project"]}}, "structure": {"cell": {"a": 12.743, "b": 3.753, "c": 5.608, "beta": 115.89}, "sites": [["Ag", "2a", 0, 0, 0], ["Ge", "2a", 0.3336, 0, 0.3368], ["Si", "2a", 0.6635, 0, 0.665], ["P", "2a", 0.1735, 0, 0.9139], ["P", "2a", 0.5033, 0, 0.2928], ["P", "2a", 0.8218, 0, 0.5803]], "relaxed_in": "r²SCAN", "starting_structure": "a calculated one from the Open Quantum Materials Database"}, "ground_state": {"method": "r²SCAN", "program": "our DFT code", "energy_above_hull_meV_per_atom": 22, "magnetic_order": "none"}, "notes_on_the_results": {"notes": ["Its formation energy is below zero at every Fermi level, so either the crystal takes up this defect in bulk, or a competing phase that would limit it isn't listed.", "Aligned by the mean electrostatic potential, HSE06's valence-band top lies 0.24 eV below r²SCAN's, and its conduction-band bottom 0.15 eV above r²SCAN's, whose bands overlap by 0.08 eV with the supercell's settings. Since its bands meet or nearly do, r²SCAN's edges needn't be the same states as HSE06's, so whatever rests on them is rough. Unless it is said below, a deep level stays put while those edges move, so its depth changes by that edge's shift.", "The level (0/−1) is shallow: no deeper state of its hole was found by a search that began in PBEsol, and a hydrogen-like model with a calculated band mass of 0.51 free-electron masses binds it by roughly 0.045 eV.", "At a charge of −1, it has 4 P at 2.29 to 2.36 Å, where Ge had 4 P at 2.28 to 2.36 Å.", "These energies put the crystal 22 meV per atom above its competing phases of other formulas, which is within the functional's error, so it is taken as level with them, which narrows the chemical potentials' range or fixes them.", "With so narrow a gap in r²SCAN the bands are far from parabolic, so the band mass is rough, and so is a shallow level's depth. Only the nearest neighbours are listed, so longer bonds may be left out.", "The remaining notes are on the crystal's structure and ground state.", "The ground state's bands, in r²SCAN, touch or overlap only slightly, and that functional can close a real gap."]}, "run_times": {"this_property": ["Our DFT code, r²SCAN single point (6 atoms, 72 k-points): 7 s on 4 vCPUs (Intel Xeon Platinum 8375C).", "Our DFT code, HSE06 single point with band energies, 2 runs (6 atoms, 135 k-points): 49 s (bands at 5 k-points) and 71 s (bands at 4 k-points) on 16 vCPUs (AMD EPYC).", "Our DFT code, r²SCAN single point with band energies (6 atoms, 144 k-points, bands at 4 k-points): 8 s on 4 vCPUs (Intel Xeon 6975P-C).", "Our DFT code, r²SCAN DFPT permittivity and Born charges with their ground state (6 atoms, 72 k-points): 14 s on one H100 GPU.", "Our DFT code, HSE06 DFPT permittivity and Born charges with their ground state (6 atoms, 72 k-points): 8.4 min on 16 vCPUs (Intel Xeon 6975P-C).", "Our DFT code, r²SCAN DFPT Γ-point phonons with their ground state (6 atoms, 72 k-points): 19 min on 4 vCPUs (Intel Xeon Platinum 8259CL).", "pydefect, finite-size charge corrections, 7 runs: 3 s each on 4 vCPUs (AMD EPYC), summing to 21 s.", "Its runs, timed or not, include those on the perfect crystal, and any on an element, but not those behind its hull of competing phases."]}}